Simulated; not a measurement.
{"formula": "CdZnS2", "space_group": "Pmc2_1", "property": "surface energy and band edges", "of": {"face": "(1 0 0)", "terminations": ["ZnS, with CdS at 1.97 Å beneath it as cut", "CdS, with ZnS at 1.97 Å beneath it as cut"]}, "method": {"name": "r²SCAN on a slab, with HSE06 for the band edges that are marked so", "program": "dft", "known_error": "In our tests on ten faces, ionisation energies were on average 0.4 eV off in HSE06 and 0.8 in r²SCAN, and up to 1.1 and 1.7 too low (MgO), and seven faces' affinities 0.3 and 0.4 eV off on average, and up to 0.9 and 1.2; the surface energy is untested."}, "notes": ["The cut breaks 4.4 Cd–S (2.53 Å) and 4.4 Zn–S (2.36 Å) bonds per nm², for the two new faces together.", "The slab's two sides differ, so its energy and stress are their means, and any pair of numbers is in the order of the terminations.", "The slab is bare and stoichiometric. A learned potential (PET-OMat) chose its cut and starting positions, from which r²SCAN relaxed it, with its middle held. A reconstruction may have been missed.", "The remaining notes are on the crystal's structure and ground state.", "The gap in r²SCAN is typically 20 to 30% too narrow, by our tests."], "structure": {"cell": {"a": 3.951, "b": 6.937, "c": 6.516}, "sites": [["Cd", "2a", 0, 0.1718, 0], ["Zn", "2b", 0.5, 0.338, 0.4961], ["S", "2a", 0, 0.1803, 0.3903], ["S", "2b", 0.5, 0.3533, 0.8548]], "relaxed_in": "r²SCAN", "starting_structure": "a calculated one from the Alexandria database", "slab": {"atoms": 40, "thickness_A": 19.8, "surface_cell": {"a": 6.52, "b": 6.94, "gamma": 90.0}}}, "values": {"mean_surface_energy_J_per_m2": 0.44, "ionisation_energy_eV": [6.42, 6.03], "electron_affinity_eV": [4.41, 4.02], "ionisation_energy_hse06_eV": [6.82, 6.43], "electron_affinity_hse06_eV": [4.21, 3.81], "mean_tensile_surface_stress_averaged_over_directions_N_per_m": 0.2, "outer_atoms_move_out_from_slab_middle_A": [{"Zn": -0.48, "S": 0.17}, {"Cd": -0.4, "S": 0.07}]}, "ground_state": {"method": "r²SCAN", "program": "dft", "energy_above_hull_meV_per_atom": 13, "magnetic_order": "none"}, "run_times": {"this_property": ["The learned potential PET-OMat, first guess at the structure, which DFT may not use (8 atoms): 10 s on 4 vCPUs (AMD EPYC).", "The learned potential PET-OMat, screening and relaxations of candidate slabs, 3 runs (at most 128 atoms): from 25 s (1 face) to 2.6 min (13 faces) on 16 vCPUs, summing to 3.8 min.", "r²SCAN relaxation in a fixed cell, 2 runs (16 atoms, 15 k-points, cell with vacuum): 29 s (3 steps) and 33 s (4 steps) on 4 vCPUs (AMD EPYC).", "r²SCAN relaxation in a fixed cell, 6 runs (cell with vacuum): from 14 s (24 atoms, 9 k-points, 4 steps) to 71 s (40 atoms, 9 k-points, 5 steps) on 16 vCPUs, summing to 2.9 min.", "r²SCAN single point, 13 runs: from 11 s (8 atoms, 96 k-points) to 50 s (24 atoms, 24 k-points, cell with vacuum) on 4 vCPUs (AMD EPYC), summing to 5.7 min.", "r²SCAN single point, 3 runs (40 atoms, 12 k-points, cell with vacuum): 22 to 30 s each on 16 vCPUs (AMD EPYC), summing to 75 s.", "r²SCAN single point with band energies, 4 runs (cell with vacuum): from 33 s (24 atoms, 24 k-points, bands at 26 k-points) to 46 s (40 atoms, 12 k-points, bands at 16 k-points) on 16 vCPUs (AMD EPYC), summing to 2.6 min.", "r²SCAN single point with band energies, 2 runs (8 atoms, 54 k-points, bands at 1 k-point): 8 to 12 s each on 4 vCPUs (AMD EPYC).", "HSE06 single point (8 atoms, 54 k-points): 13 s on 16 vCPUs (AMD EPYC).", "HSE06 single point, 4 runs (cell with vacuum): from 2.1 min (16 atoms, 8 k-points) to 4.7 min (24 atoms, 4 k-points) on 16 vCPUs (AMD EPYC), summing to 12 min.", "Together these used 6.6 vCPU-hours.", "These runs were for 4 cuts of its faces together."]}}